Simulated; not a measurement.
{"formula": "Sr6N2Te3", "space_group": "I4/mmm", "property": "infrared spectrum", "method": {"name": "r²SCAN+rVV10, from the harmonic vibrations at Γ and the Born charges, with the response to a field in r²SCAN", "program": "dft", "known_error": "In our tests of r²SCAN on 200 measured infrared and Raman lines of 41 crystals, half of the frequencies were within 1.6% and nine in ten within 7%, soft ones worst, but no intensity was compared with a measurement."}, "notes": ["By symmetry, the optical modes are 4A1g + B1g + 5Eg, seen in Raman spectra alone; 4A2u + 5Eu, seen in infrared spectra alone; and B2u, seen in neither.", "Only a few kinds of bond are examined in naming a mode's motion, so it may also stretch others.", "The lines are at their harmonic, transverse frequencies. Stability away from Γ wasn't calculated. Intensities are areas, averaged over directions and for a mole of the formula as it's written. A relative one has the largest as 100, and is null where symmetry forbids the line. Brackets give the direction of the field that is absorbed. Only the main shares of the kinetic energy are given.", "The values leave out spin–orbit coupling.", "The remaining notes are on the crystal's structure and ground state.", "Without spin–orbit coupling, a narrow gap in r²SCAN+rVV10 of a compound of Sb, Te, Hg or Tl can be too wide as well as too narrow."], "caution": "The crystal's structure or ground state is in some doubt; see the notes after the results.", "values": {"infrared_active_lines": 9, "strongest_line_cm-1": 269, "its_intensity_km_per_mol": 4786, "total_intensity_km_per_mol": 7138, "highest_polar_longitudinal_frequency_cm-1": 473, "lines": [{"frequency_cm-1": 38, "symmetry": "Eg", "relative_intensity": null, "raman_active": true, "kinetic_energy": "Sr 55%, Te 42%"}, {"frequency_cm-1": 62, "symmetry": "Eu (⊥ c)", "relative_intensity": 0, "raman_active": false, "kinetic_energy": "Te 60%, Sr 40%"}, {"frequency_cm-1": 82, "symmetry": "A1g", "relative_intensity": null, "raman_active": true, "kinetic_energy": "Sr 60%, Te 36%"}, {"frequency_cm-1": 83, "symmetry": "Eg", "relative_intensity": null, "raman_active": true, "kinetic_energy": "Sr 59%, Te 41%"}, {"frequency_cm-1": 85, "symmetry": "B2u", "relative_intensity": null, "raman_active": false, "kinetic_energy": "Sr 100%"}, {"frequency_cm-1": 85, "symmetry": "Eu (⊥ c)", "relative_intensity": 9, "raman_active": false, "kinetic_energy": "Sr 54%, Te 46%"}, {"frequency_cm-1": 90, "symmetry": "Eg", "relative_intensity": null, "raman_active": true, "kinetic_energy": "Sr 83%, Te 17%"}, {"frequency_cm-1": 95, "symmetry": "B1g", "relative_intensity": null, "raman_active": true, "kinetic_energy": "Sr 100%"}, {"frequency_cm-1": 95, "symmetry": "A2u (∥ c)", "relative_intensity": 2, "raman_active": false, "kinetic_energy": "Te 77%, Sr 23%"}, {"frequency_cm-1": 101, "symmetry": "A1g", "relative_intensity": null, "raman_active": true, "kinetic_energy": "Te 63%, Sr 34%"}, {"frequency_cm-1": 105, "symmetry": "Eu (⊥ c)", "relative_intensity": 3, "raman_active": false, "kinetic_energy": "Sr 50%, Te 49%"}, {"frequency_cm-1": 120, "symmetry": "A2u (∥ c)", "relative_intensity": 4, "raman_active": false, "kinetic_energy": "Te 69%, Sr 29%"}, {"frequency_cm-1": 153, "symmetry": "Eg", "relative_intensity": null, "raman_active": true, "kinetic_energy": "Sr 98%"}, {"frequency_cm-1": 154, "symmetry": "Eu (⊥ c)", "relative_intensity": 3, "raman_active": false, "kinetic_energy": "Sr 95%"}, {"frequency_cm-1": 168, "symmetry": "A1g", "relative_intensity": null, "raman_active": true, "kinetic_energy": "Sr 99%"}, {"frequency_cm-1": 180, "symmetry": "A2u (∥ c)", "relative_intensity": 0, "raman_active": false, "kinetic_energy": "Sr 86%"}, {"frequency_cm-1": 269, "symmetry": "Eu (⊥ c)", "relative_intensity": 100, "raman_active": false, "kinetic_energy": "N 94%", "motion": "stretches Sr–N"}, {"frequency_cm-1": 270, "symmetry": "Eg", "relative_intensity": null, "raman_active": true, "kinetic_energy": "N 94%", "motion": "stretches Sr–N"}, {"frequency_cm-1": 436, "symmetry": "A2u (∥ c)", "relative_intensity": 27, "raman_active": false, "kinetic_energy": "N 94%", "motion": "stretches Sr–N"}, {"frequency_cm-1": 470, "symmetry": "A1g", "relative_intensity": null, "raman_active": true, "kinetic_energy": "N 93%", "motion": "stretches Sr–N"}]}, "structure": {"cell": {"a": 5.017, "c": 26.652}, "sites": [["Sr", "4e", 0, 0, 0.3079], ["Sr", "8g", 0, 0.5, 0.0852], ["N", "4e", 0, 0, 0.3957], ["Te", "2a", 0, 0, 0], ["Te", "4e", 0, 0, 0.179]], "relaxed_in": "r²SCAN+rVV10", "starting_structure": "a calculated one from the Alexandria database"}, "ground_state": {"method": "r²SCAN+rVV10", "program": "dft", "energy_above_hull_meV_per_atom": 70, "magnetic_order": "none"}, "notes_on_the_results": {"notes": ["The Born charges, as means over directions and each element's atoms, are 2.34 for Sr, −3.64 for N and −2.26 for Te. A line's dipole needn't follow from the mean Born charges, since their principal values run from −3.03 to −1.72 for Te.", "The remaining notes are on the crystal's structure and ground state.", "The crystal lies 70 meV per atom above another structure of this formula, one built by analogy with a form of Ca₆N₂Te₃, in space group R-3c."]}, "run_times": {"this_property": ["r²SCAN+rVV10 finite-difference Γ-point phonons with their ground state (11 atoms, 72 k-points): 50 s on 16 vCPUs (AMD EPYC).", "r²SCAN DFPT permittivity and Born charges with their ground state (11 atoms, 72 k-points, further k-points of its own for the field's response): 33 s on 16 vCPUs (AMD EPYC).", "Together these used 22 vCPU-minutes."]}}